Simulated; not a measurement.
{"formula": "ScFe2Si2", "space_group": "I4/mmm", "property": "magnetic moments under pressure", "method": {"name": "r²SCAN, from cells of slightly less and more volume with the shape and atoms relaxed, at 0 K", "program": "dft", "known_error": "In our tests of r²SCAN on three strongly magnetic metals, the net moment's fall with pressure was within 12% of the measured one in two of them, but three times too small in YFe₂, and in 29 crystals whose d ln m/d ln V was 1 or more, another meta-GGA found no magnetic order in half, and typically differed by a factor of two in the rest."}, "notes": ["The remaining notes are on the crystal's structure and ground state.", "r²SCAN puts the magnetic metals Cr, Fe and Co too low in energy beside many of their compounds, so one that has been made can seem unstable, most of all where that element is among its competing phases.", "r²SCAN can give a metal moments that are too large, or that the real one lacks, and can choose the wrong order."], "values": {"log_moment_slope_with_log_volume": 0.82, "hydrostatic_bulk_modulus_GPa": 132}, "structure": {"cell": {"a": 3.705, "c": 10.472}, "sites": [["Sc", "2a", 0, 0, 0], ["Fe", "4d", 0, 0.5, 0.25], ["Si", "4e", 0, 0, 0.3903]], "relaxed_in": "r²SCAN", "starting_structure": "a calculated one from the Alexandria database"}, "ground_state": {"method": "r²SCAN", "program": "dft", "energy_above_hull_meV_per_atom": 30, "magnetic_order": "ferromagnetic"}, "notes_on_the_results": {"notes": ["With 2% less and more volume (steps of 0.02 in ln V), and the shape and atoms relaxed, in the same magnetic order, the pressure changes by +2.77 and −2.52 GPa, which is a bulk modulus of 132 GPa. Each 1% of volume changes a by 0.38% and c by 0.25%.", "The integral of the spin density's size, which is 1.15 μB per atom, changes by −1.64% when squeezed and by +1.64% when stretched, so d ln m/d ln V is 0.82. The net moment changes by −0.060 and +0.063 μB per formula unit.", "The remaining notes are on the crystal's structure and ground state.", "The crystal lies 30 meV per atom above another structure of this formula, a measured one (COD 8104171) in space group Pbcm."]}, "run_times": {"this_property": ["r²SCAN relaxation in a fixed cell, 5 runs (5 atoms, 1,200 k-points, spin-polarised): from 9 s (1 step) to 17 s (3 steps) on 16 vCPUs (Intel Xeon), summing to 65 s."]}}